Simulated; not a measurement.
{"formula": "BaZrGe3O9", "space_group": "P-6c2", "property": "Raman spectrum", "method": {"name": "harmonic modes at Γ, from force constants, Born charges and Raman tensors by perturbation theory in r²SCAN, with Placzek's formula for a powder's areas at 532 nm and 300 K, off resonance", "program": "The DFT code, with our own scripts for the modes, their symmetries and their areas", "known_error": "In our tests on 40 insulators, half of 110 measured Raman lines were met within 1.4%, and nine in ten within 7%; the line of largest area was the one that is measured strongest in 8 of 10 crystals (whose spectra we took from memory), and no efficiency was set against a measured one."}, "notes": ["Strongest means of largest area. Widths aren't calculated, and a narrow line may stand taller.", "Only a few kinds of bond are examined in naming a mode's motion, so it may also stretch others.", "Polar modes are given at their transverse frequencies, with only the Raman area that is scattered within about 15 cm⁻¹ of those. Their longitudinal and oblique waves scatter at other frequencies, and are left out of the lines, the total and the shares.", "Stability away from Γ wasn't calculated.", "The remaining notes are on the crystal's structure and ground state.", "The gap in r²SCAN is typically 20 to 30% too narrow, by our tests."], "structure": {"cell": {"a": 6.947, "c": 10.492}, "sites": [["Ba", "2a", 0, 0, 0], ["Zr", "2c", "1/3", "2/3", 0], ["Ge", "6k", 0.4386, 0.0428, 0.25], ["O", "6k", 0.4021, 0.2772, 0.25], ["O", "12l", 0.0979, 0.4059, 0.1118]], "relaxed_in": "r²SCAN", "starting_structure": "a calculated one from the Open Quantum Materials Database"}, "values": {"lines_allowed_by_symmetry": 34, "strongest_line_cm-1": 506, "strongest_line_percent_of_area": 23, "strongest_line_efficiency_1e-9_per_cm_per_sr": 82, "total_efficiency_1e-9_per_cm_per_sr": 350, "lines": [{"frequency_cm-1": 64, "symmetry": "E″", "area_percent_of_strongest": 2, "kinetic_energy_and_motion": "Ba 82%"}, {"frequency_cm-1": 94, "symmetry": "E′", "area_percent_of_strongest": 2, "kinetic_energy_and_motion": "Ba 74%, Ge 16%"}, {"frequency_cm-1": 103, "symmetry": "E″", "area_percent_of_strongest": 2, "kinetic_energy_and_motion": "O 87%; bends Ge₃O₉ groups"}, {"frequency_cm-1": 108, "symmetry": "E′", "area_percent_of_strongest": 6, "kinetic_energy_and_motion": "Ge 65%, O 34%; shifts Ge₃O₉ groups"}, {"frequency_cm-1": 108, "symmetry": "E″", "area_percent_of_strongest": 24, "kinetic_energy_and_motion": "O 66%, Ge 27%; turns Ge₃O₉ groups"}, {"frequency_cm-1": 130, "symmetry": "E″", "area_percent_of_strongest": 16, "kinetic_energy_and_motion": "Ge 46%, Zr 31%, O 22%"}, {"frequency_cm-1": 154, "symmetry": "E″", "area_percent_of_strongest": 18, "kinetic_energy_and_motion": "O 90%; bends Ge₃O₉ groups"}, {"frequency_cm-1": 162, "symmetry": "A1′", "area_percent_of_strongest": 12, "kinetic_energy_and_motion": "Ge 84%, O 16%; turns Ge₃O₉ groups"}, {"frequency_cm-1": 171, "symmetry": "E″", "area_percent_of_strongest": "<1", "kinetic_energy_and_motion": "O 61%, Zr 22%"}, {"frequency_cm-1": 175, "symmetry": "E′", "area_percent_of_strongest": 7, "kinetic_energy_and_motion": "Ge 42%, O 31%, Zr 27%; bends Ge₃O₉ groups"}, {"frequency_cm-1": 201, "symmetry": "E′", "area_percent_of_strongest": 4, "kinetic_energy_and_motion": "Ge 57%, O 42%; bends Ge₃O₉ groups"}, {"frequency_cm-1": 232, "symmetry": "E′", "area_percent_of_strongest": 5, "kinetic_energy_and_motion": "Ge 39%, O 35%, Zr 25%; bends Ge₃O₉ groups"}, {"frequency_cm-1": 245, "symmetry": "A1′", "area_percent_of_strongest": 4, "kinetic_energy_and_motion": "O 71%, Ge 29%; bends Ge₃O₉ groups"}, {"frequency_cm-1": 272, "symmetry": "E′", "area_percent_of_strongest": "<1", "kinetic_energy_and_motion": "O 83%, Ge 16%; bends Ge₃O₉ groups"}, {"frequency_cm-1": 275, "symmetry": "E″", "area_percent_of_strongest": "<1", "kinetic_energy_and_motion": "O 69%, Ge 28%; bends Ge₃O₉ groups"}, {"frequency_cm-1": 303, "symmetry": "E′", "area_percent_of_strongest": "<1", "kinetic_energy_and_motion": "O 80%; bends Ge₃O₉ groups"}, {"frequency_cm-1": 320, "symmetry": "E″", "area_percent_of_strongest": 10, "kinetic_energy_and_motion": "O 84%; bends Ge₃O₉ groups"}, {"frequency_cm-1": 372, "symmetry": "E′", "area_percent_of_strongest": 16, "kinetic_energy_and_motion": "O 93%; bends Ge₃O₉ groups"}, {"frequency_cm-1": 376, "symmetry": "A1′", "area_percent_of_strongest": 3, "kinetic_energy_and_motion": "Ge 58%, O 42%; bends Ge₃O₉ groups"}, {"frequency_cm-1": 388, "symmetry": "E′", "area_percent_of_strongest": 6, "kinetic_energy_and_motion": "O 78%, Zr 16%; bends Ge₃O₉ groups"}, {"frequency_cm-1": 398, "symmetry": "E″", "area_percent_of_strongest": 25, "kinetic_energy_and_motion": "O 80%, Ge 20%; bends Ge₃O₉ groups"}, {"frequency_cm-1": 409, "symmetry": "E″", "area_percent_of_strongest": 5, "kinetic_energy_and_motion": "O 61%, Zr 20%, Ge 19%; bends Ge₃O₉ groups"}, {"frequency_cm-1": 466, "symmetry": "A1′", "area_percent_of_strongest": 44, "kinetic_energy_and_motion": "O 91%; bends Ge₃O₉ groups"}, {"frequency_cm-1": 506, "symmetry": "A1′", "area_percent_of_strongest": 100, "kinetic_energy_and_motion": "O 95%; stretches Ge–O symmetrically"}, {"frequency_cm-1": 539, "symmetry": "E′", "area_percent_of_strongest": 1, "kinetic_energy_and_motion": "O 60%, Ge 40%; stretches Ge–O"}, {"frequency_cm-1": 541, "symmetry": "E′", "area_percent_of_strongest": "<1", "kinetic_energy_and_motion": "O 59%, Ge 39%; stretches Ge–O"}, {"frequency_cm-1": 760, "symmetry": "E′", "area_percent_of_strongest": 3, "kinetic_energy_and_motion": "O 89%; stretches Ge–O"}, {"frequency_cm-1": 765, "symmetry": "E″", "area_percent_of_strongest": 8, "kinetic_energy_and_motion": "O 84%, Ge 16%; stretches Ge–O antisymmetrically"}, {"frequency_cm-1": 778, "symmetry": "E′", "area_percent_of_strongest": 2, "kinetic_energy_and_motion": "O 89%; stretches Ge–O"}, {"frequency_cm-1": 788, "symmetry": "E″", "area_percent_of_strongest": 53, "kinetic_energy_and_motion": "O 86%; stretches Ge–O antisymmetrically"}, {"frequency_cm-1": 822, "symmetry": "A1′", "area_percent_of_strongest": 5, "kinetic_energy_and_motion": "O 91%; stretches Ge–O antisymmetrically"}, {"frequency_cm-1": 894, "symmetry": "E′", "area_percent_of_strongest": "<1", "kinetic_energy_and_motion": "O 97%; stretches Ge–O"}, {"frequency_cm-1": 896, "symmetry": "E′", "area_percent_of_strongest": "<1", "kinetic_energy_and_motion": "O 96%; stretches Ge–O"}, {"frequency_cm-1": 896, "symmetry": "A1′", "area_percent_of_strongest": 40, "kinetic_energy_and_motion": "O 94%; stretches Ge–O"}], "optical_modes_by_where_symmetry_allows_them": {"Raman": "7A1′ + 12E″", "infrared": "6A2″", "Raman and infrared": "15E′", "neither Raman nor infrared": "5A1″ + 9A2′"}, "mean_electronic_permittivity": 3.11}, "ground_state": {"method": "r²SCAN", "program": "dft", "energy_above_hull_meV_per_atom": 12, "magnetic_order": "none"}, "notes_on_the_results": {"notes": ["In the vibration at 506 cm⁻¹, with the largest move of an atom taken as 0.1 Å, the first-order changes of length include 0.00 to +0.05 Å for Ge–O (1.73 to 1.77 Å long, and changing most at 1.77).", "For the three strongest lines, the sites with at least 15% of the kinetic energy are: O1 (94%) in the A1′ line at 506 cm⁻¹; O2 (85%) in the E″ line at 788 cm⁻¹; O2 (91%) in the A1′ line at 466 cm⁻¹. An element's sites are numbered in the structure's order."]}, "run_times": {"this_property": ["r²SCAN DFPT Γ-point phonons, permittivity and Born charges with their ground state (28 atoms, 48 k-points, further k-points of its own for the field's response): 2.9 min on 16 vCPUs (Intel Xeon).", "r²SCAN DFPT Raman tensors and χ⁽²⁾ with their ground state (28 atoms, 18 k-points, further k-points of its own for the field's response): 5.6 min on 16 vCPUs (Intel Xeon).", "Together these used 2.3 vCPU-hours."]}}